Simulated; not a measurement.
{"formula": "TiGeO4", "space_group": "Cmmm", "property": "point defect", "of": {"defect": "Nb on Ti's site"}, "method": {"name": "HSE06 supercell at one k-point, with the atoms held where r²SCAN left them after a search in PBEsol, and corrected for its size", "program": "VASP 6.6.1, with our DFT code for the band gap and the permittivities, and pydefect 0.10.1 for the correction", "known_error": "Twenty donors' levels were 0.13 eV from measured ones on average, but the eight deeper than 0.1 eV were 0.3 off and the worst 1.2."}, "notes": ["Charges from +1 to −1 were calculated, in a supercell of 78 atoms whose images lie 9.5 Å apart. There, at one mean-value k-point, away from Γ, VASP relaxed ten defect structures with PBEsol, and then, with r²SCAN, the best at each charge that the defect held. A relaxation stops, often at its first step in the second functional, once it is predicted to gain under 4 meV more in the first or 8 meV in the second, and that gain is counted. One that runs out of steps may have up to 50 meV left. The size correction (after Kumagai and Oba) uses a static permittivity of 23 to 109 by axis.", "Only the nearest neighbours are listed, so longer bonds may be left out.", "In such a compound of Ti, HSE06's gap may be too wide as well as too narrow, and the levels' depths err with it.", "The remaining notes are on the crystal's structure and ground state.", "The gap in r²SCAN is typically 20 to 30% too narrow, by our tests."], "caution": "Some of these results are doubtful; see the notes after them.", "values": {"host_band_gap_eV": 2.9, "stable_charges": [1, 0], "further_charges_may_be_stable": true, "transition_levels": [{"charges": "+1/0", "above_valence_band_eV": 2.74, "below_conduction_band_eV": 0.15}]}, "structure": {"cell": {"a": 6.384, "b": 6.42, "c": 2.894}, "sites": [["Ti", "2a", 0, 0, 0], ["Ge", "2c", 0.5, 0, 0.5], ["O", "4h", 0.2002, 0, 0.5], ["O", "4i", 0, 0.3098, 0]], "relaxed_in": "r²SCAN", "starting_structure": "a calculated one, made by putting other elements into a structure from the Materials Project or the Crystallography Open Database and relaxing it with the learned potential PET-OMat"}, "ground_state": {"method": "r²SCAN", "program": "our DFT code", "energy_above_hull_meV_per_atom": 15, "magnetic_order": "none"}, "notes_on_the_results": {"notes": ["VASP then ran HSE06 on three of the defect's structures and on the perfect cell, with the atoms held. Those are the states that were stable in r²SCAN or might become so, with any other spin that lay lowest in PBEsol but that neither of the two could hold, and the hybrid hasn't tested any other charge. The valence-band top is the perfect cell's highest level, moved by r²SCAN's step from its k-point to the true top, and the gap of 2.9 eV is HSE06's by our DFT code.", "As the Fermi level rises through the gap, the defect's charge goes from +1 to 0. (+1/0) lies 2.74 eV above the valence-band top and 0.15 eV below the conduction-band bottom. No negative state was found to be stable in the gap (but no starting structure put a second electron into the first one's distortion).", "Counting from the valence-band top, the study from r²SCAN's energies, in the same gap, has (+1/0) at 2.66 eV. That study's energy at a charge of 0 isn't plain r²SCAN's, whose self-interaction tends to spread a carrier. The trapped electron's energy is taken from its orbital, as calculated in the same structure without that carrier.", "At a charge of +1, it has 6 O at 1.96 to 2.02 Å, where Ti had 6 O at 1.93 to 1.99 Å. At a charge of 0, with one unpaired electron and 71% of the atoms' spin on one Nb and one Ti, it has 6 O at 1.98 to 2.03 Å, where Ti had 6 O at 1.93 to 1.99 Å.", "Where Nb has a partly filled d or f shell, its levels are less sure, since its structures and spins come from semilocal functionals, and a hybrid too can misplace such a shell. At a charge of −1 the extra electrons spread widely from each of the search's usual starting structures that settled in PBEsol, whose conduction band lies too low. So four distorted starting structures were relaxed again at a k-point where that band lies 0.31 eV higher. None gave a settled structure with those electrons localised in the gap. A DX centre isn't ruled out."]}, "run_times": {"this_property": ["Our DFT code, r²SCAN single point (6 atoms, 144 k-points): 5 s on 4 vCPUs (Intel Xeon 6975P-C).", "Our DFT code, HSE06 single point with band energies (6 atoms, 200 k-points, bands at 1 k-point): 20 s on 16 vCPUs (Intel Xeon).", "Our DFT code, r²SCAN single point with band energies (6 atoms, 432 k-points, bands at 4 k-points): 5 s on 4 vCPUs (AMD EPYC 9R45).", "Our DFT code, r²SCAN DFPT Γ-point phonons, permittivity and Born charges with their ground state (6 atoms, 252 k-points, further k-points of its own for the field's response): 43 s on 4 vCPUs (Intel Xeon 6975P-C).", "Our DFT code, r²SCAN DFPT Γ-point phonons with their ground state (6 atoms, 1,000 k-points): 91 s on 4 vCPUs (Intel Xeon Platinum 8488C).", "pydefect, finite-size charge corrections, 17 runs: 2 to 4 s each on 4 vCPUs, summing to 42 s.", "Its runs, timed or not, include those on the perfect crystal, and the semilocal search for the defect's structures."]}}